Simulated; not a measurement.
{"formula": "Ca2Ni2GeSi", "space_group": "P4mm", "property": "electric field gradients and quadrupole couplings", "method": {"name": "r²SCAN", "program": "our DFT code", "known_error": "In our tests on 74 crystals, 83 quadrupole couplings of various elements lay typically 10% from the measured ones, and within 25% four times in five, though small ones can be far off."}, "notes": ["The gradients are for atoms at rest. Vzz is the tensor's principal value of largest size. A coupling is the size of eQVzz/h, for the isotope's tabulated quadrupole moment Q (Stone, IAEA, INDC(NDS)-0833, 2021). A site's number counts its element's sites in the structure's order.", "The gradient at Ni is less sure than the known error says. In our repeats of gradients over 0.3 × 10²¹ V/m² that passed our other checks, our DFT code's and VASP's sizes differed by over a quarter at 17 of 48 sites of Ni and 12 of 44 of Ir, against 4% of all others."], "caution": "Some of these results are doubtful; see the notes after them.", "structure": {"cell": {"a": 4.117, "c": 6.623}, "sites": [["Ca", "1a", 0, 0, 0], ["Ca", "1b", 0.5, 0.5, 0.3546], ["Ni", "2c", 0.5, 0, 0.6832], ["Ge", "1a", 0, 0, 0.4939], ["Si", "1b", 0.5, 0.5, 0.8486]], "relaxed_in": "r²SCAN", "starting_structure": "a calculated one from the Open Quantum Materials Database"}, "values": {"sites": {"Ca1": {"Vzz_1e21_V_per_m2": 0.31, "asymmetry": 0.0, "Vzz_axis": "along c (towards a neighbouring Ge)", "isotope": "43Ca", "quadrupole_coupling_size_MHz": 0.303, "highest_NQR_line_MHz": 0.065}, "Ca2": {"Vzz_1e21_V_per_m2": 0.08, "asymmetry": 0.0, "Vzz_axis": "along c (towards a neighbouring Si)", "isotope": "43Ca", "quadrupole_coupling_size_MHz": 0.08, "highest_NQR_line_MHz": 0.017}, "Ni": {"Vzz_1e21_V_per_m2": 0.35, "asymmetry": 0.82, "isotope": "61Ni", "quadrupole_coupling_size_MHz": 1.38, "highest_NQR_line_MHz": 0.767}, "Ge": {"Vzz_1e21_V_per_m2": 1.61, "asymmetry": 0.0, "isotope": "73Ge", "quadrupole_coupling_size_MHz": 7.62, "highest_NQR_line_MHz": 1.27}, "Si": {"Vzz_1e21_V_per_m2": 1.12, "asymmetry": 0.0}}}, "ground_state": {"method": "r²SCAN", "program": "our DFT code", "energy_above_hull_meV_per_atom": 68, "magnetic_order": "none"}, "notes_on_the_results": {"notes": ["At Ni, Ge and Si, a coarser mesh of k-points may change the gradient by up to a quarter, or by 0.04 × 10²¹ V/m² where it is small.", "Where the asymmetry is near 1, Vzz's sign and axis say little."]}, "run_times": {"this_property": ["Our DFT code, r²SCAN single point with electric field gradients (6 atoms, 3,528 k-points): 21 s on 16 vCPUs (AMD EPYC).", "Our DFT code, r²SCAN single point with electric field gradients (6 atoms, 1,690 k-points): 32 s on 4 vCPUs (AMD EPYC).", "Together these used 7.7 vCPU-minutes."]}}